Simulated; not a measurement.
{"material": "amorphous SiO₂/largely crystalline HfO₂ with an oxide layer of 75% V and 25% Dy", "family": "dipole layers between amorphous silica and largely crystalline hafnia", "design": {"dopant": "V", "codopant": "Dy", "share": 25}, "added_cations_1e14_per_cm2": {"Dy": 1.81, "V": 5.44}, "method": "Learned potentials made this structure. NEP89 quenched the two films, and PET-MAD relaxed them, and then, with every mass set to 25 u, melted the middle of the stack at 5000 K, held it at 3200 K for 4.5 ps, cooled it to 1400 K in 9 ps and then to 100 K, and relaxed it. r²SCAN in our DFT code at 500 eV (PAW, Γ point, dipole correction) then relaxed it for up to 12 steps, towards 0.12 eV/Å. Atoms tagged 0 stayed where the potentials put them, and those tagged 2 moved as one body. The undoped stacks' and crystalline oxides' values were calculated beforehand in our DFT code, with the same PAW files. A threshold shift is the vacuum step of a blank, which is the same stack with a layer of HfO₂, less this stack's. The learned potential is poor for open 4f shells, so it melted Y in place of Dy, and only the DFT relaxation tells the two apart. There Dy is trivalent, with its 4f electrons held in the core, so their levels are left out of the gap.", "check_against_measurements": "This method missed its check: for six elements, differences between mean shifts were 0.32 V off, where 0.25 was allowed and predicting no change gives 0.44. That supports a large change's direction, and not its size. The other quantities are unchecked. Measured with Dy alone, in other stacks: about −0.25 V from a 1 nm cap, of which an unknown share reached the interface (Van Elshocht et al., Journal of Vacuum Science and Technology B 27, 209, 2009). No measured shift was compared for V.", "limits": "There is no silicon channel, gate metal or fixed charge, and the layer was put at the interface by hand. The potentials have no explicit long-range electrostatics. PET-MAD's energies favour large dipoles more than r²SCAN's do, so it probably exaggerates differences between layers. The slab's free faces can set its gap. The melt's height is fixed by an assumed volume for each oxide, which the added thickness mostly repeats.", "note": "This is one small glass. Its step scatters from glass to glass by 0.6 to 1.2 V, depending on the layer, so only the mean of many is a prediction. A state's shares are as our DFT code divides it among the atoms, and another division would give other shares.", "caution": "Some of these results are doubtful; see the notes after them.", "zero_of_the_shifts": "The blank only adds HfO₂ to HfO₂, which should shift nothing, yet its vacuum step lies 0.26 ± 0.05 V from that of the stack with no layer, for an unknown cause. So the zero of these shifts is unsure by about that much, and those from the blank were mostly more negative than the measured ones. This layer's mean shift is negative from the blank and positive from the stack with no layer, so the calculation doesn't show which way it moves a threshold.", "threshold_shift_of_all_cells_V": {"mean": -0.246, "standard_error": 0.07, "cells": 124, "mean_from_the_stack_with_no_layer": 0.017}, "r2SCAN": {"vacuum_step_hafnia_less_silica_eV": -2.203, "slab_gap_eV": 2.464, "highest_filled_state_shares": {"Si": 0.03, "O": 0.96, "Hf": 0.0, "Dy": 0.01, "V": 0.0}, "lowest_empty_state_shares": {"Si": 0.0, "O": 0.23, "Hf": 0.02, "Dy": 0.0, "V": 0.74}, "threshold_shift_V": 0.603, "largest_force_left_eV_per_angstrom": 0.078, "dopants": {"Dy": {"effective_coordination_number": 5.46, "oxygen_bond_angstrom": 2.239, "share_of_its_oxygens_on_Si": 0.4, "share_of_its_oxygens_on_Hf": 0.1}, "V": {"effective_coordination_number": 3.69, "oxygen_bond_angstrom": 1.708, "share_of_its_oxygens_on_Si": 0.05, "share_of_its_oxygens_on_Hf": 0.45}}, "Si_O_Si_bridges": 46, "oxygens_on_one_Si": 4, "O_O_bonds": 0}, "structure_from_the_learned_potentials": {"cell_angstrom": [10.5, 10.5, 30.0], "elements": "Si Si Si Si O Si O O O O O O O O Si O Si O O O O Si Si O Si O Si Si O Si O Si O O Si O O Si Si O Si O O O Si O Si O O O O O O O O Si O O O Si O O O O O O Si O O O Si O O O O Hf Hf Hf O O Hf O Hf O Hf O O Hf O O Hf Hf O O Hf Hf O O Hf Hf O O O O Hf O O Hf O Hf O O Hf O O O O O O O Hf O O O O Hf Hf O O O O O Hf Hf O O O O O O O O Hf Hf Dy O O V O O V V O O O O V O V Dy V O O O O O O O O O", "tags": "10110101010010101001100110010000001010010001110011011111001011010101111012222222211112211112212111111122111221212121221211121121221112221212222211111111111111111111111111", "positions_angstrom": [[4.941, 10.238, 11.973], [0.029, 0.477, 6.348], [4.996, 2.796, 12.294], [1.27, 1.027, 9.99], [0.359, 4.674, 5.708], [8.834, 1.564, 10.315], [9.82, 3.483, 7.731], [8.167, 1.24, 11.775], [0.684, 6.24, 7.918], [6.476, 9.778, 12.331], [0.181, 1.954, 5.696], [3.672, 9.9, 8.0], [10.03, 7.712, 10.104], [10.15, 7.222, 5.72], [4.497, 3.966, 9.644], [7.643, 7.976, 5.797], [10.257, 6.287, 9.267], [6.54, 6.491, 7.596], [8.519, 3.264, 5.428], [4.814, 10.292, 10.346], [1.255, 8.437, 12.066], [5.299, 6.483, 8.607], [2.772, 0.63, 7.398], [3.847, 3.894, 12.698], [7.997, 10.271, 12.609], [7.267, 3.893, 7.65], [9.726, 9.904, 8.869], [2.889, 4.917, 11.876], [4.418, 3.445, 8.099], [9.18, 8.419, 6.224], [9.658, 9.838, 5.548], [4.358, 3.107, 6.529], [4.987, 6.878, 5.517], [2.139, 1.494, 8.626], [10.479, 5.127, 11.958], [1.559, 10.446, 6.556], [3.866, 9.098, 12.475], [0.732, 6.16, 6.288], [6.57, 6.749, 6.007], [5.282, 8.011, 9.148], [3.713, 6.039, 6.18], [9.44, 8.628, 7.843], [3.912, 6.239, 7.784], [6.292, 3.166, 13.112], [4.177, 9.171, 9.365], [3.194, 6.531, 11.988], [8.556, 4.02, 8.605], [9.779, 0.637, 7.792], [4.602, 1.205, 12.602], [9.587, 0.143, 19.039], [2.232, 6.563, 5.787], [10.421, 1.898, 10.247], [5.446, 5.311, 9.689], [9.135, 9.158, 12.197], [8.186, 2.936, 9.767], [10.216, 8.017, 11.736], [7.074, 5.351, 5.357], [8.817, 5.601, 8.928], [9.361, 4.074, 12.292], [9.993, 3.36, 6.119], [0.388, 5.306, 10.375], [5.141, 2.876, 10.649], [3.708, 4.437, 5.832], [0.665, 10.026, 9.638], [3.584, 1.677, 6.44], [1.431, 4.7, 12.547], [7.146, 3.866, 6.025], [3.077, 4.445, 10.304], [2.95, 8.424, 10.122], [8.523, 0.033, 9.75], [2.814, 8.091, 11.711], [5.812, 2.971, 5.795], [0.781, 0.304, 20.977], [0.775, 6.686, 24.59], [7.779, 6.685, 24.583], [4.278, 0.066, 23.113], [6.028, 2.731, 24.213], [7.778, 0.068, 23.114], [6.028, 4.202, 22.82], [9.53, 6.73, 22.627], [9.527, 2.73, 24.22], [7.179, 7.129, 16.27], [4.24, 9.865, 19.102], [9.679, 9.028, 15.685], [0.885, 9.606, 19.151], [6.029, 6.729, 22.627], [9.528, 4.202, 22.829], [4.033, 4.117, 18.825], [4.365, 5.952, 20.774], [4.127, 2.959, 20.676], [7.754, 9.558, 19.298], [7.778, 5.316, 23.11], [7.774, 3.878, 24.64], [2.395, 2.967, 18.879], [0.778, 5.318, 23.116], [7.951, 4.241, 19.238], [6.085, 0.862, 18.917], [7.732, 0.36, 20.936], [0.713, 4.145, 19.064], [2.437, 1.755, 20.529], [0.438, 1.157, 16.594], [9.603, 5.469, 19.035], [2.524, 1.482, 22.63], [2.527, 9.454, 22.829], [9.515, 1.628, 20.492], [7.933, 8.1, 20.775], [2.441, 0.392, 19.032], [0.776, 0.068, 23.116], [6.03, 1.479, 22.63], [6.218, 6.942, 20.568], [2.524, 6.733, 22.632], [0.848, 3.879, 16.979], [4.278, 5.317, 23.111], [7.78, 5.537, 20.983], [4.28, 6.683, 24.586], [5.809, 8.64, 19.533], [9.527, 9.453, 22.824], [4.279, 3.876, 24.638], [4.322, 0.373, 20.907], [6.029, 9.451, 22.823], [5.982, 2.027, 20.623], [6.001, 3.676, 19.319], [0.763, 5.551, 20.976], [0.777, 1.436, 24.591], [9.408, 2.777, 15.386], [9.55, 6.868, 20.455], [2.528, 2.73, 24.216], [9.222, 8.097, 18.594], [7.776, 9.127, 24.641], [0.775, 9.128, 24.641], [0.692, 8.049, 20.421], [10.396, 1.331, 13.051], [2.43, 6.757, 20.471], [2.526, 7.981, 24.217], [4.278, 9.125, 24.64], [0.778, 3.879, 24.643], [9.706, 6.594, 16.541], [7.778, 1.436, 24.59], [3.002, 8.388, 19.483], [4.277, 1.434, 24.585], [2.528, 4.203, 22.827], [9.527, 1.482, 22.633], [6.028, 7.979, 24.213], [9.527, 7.98, 24.214], [8.707, 0.601, 16.17], [7.854, 2.867, 20.791], [7.636, 9.61, 17.316], [6.488, 5.776, 17.156], [8.149, 0.366, 14.092], [6.694, 1.615, 16.163], [8.798, 7.85, 16.801], [1.461, 1.169, 13.241], [1.704, 2.452, 14.444], [7.427, 4.404, 17.102], [9.96, 6.604, 12.474], [9.451, 2.907, 18.832], [1.015, 9.074, 15.542], [1.514, 7.686, 15.012], [0.552, 2.651, 15.86], [8.279, 2.752, 13.477], [5.471, 1.345, 17.245], [4.474, 2.686, 17.366], [6.882, 6.2, 18.794], [0.688, 2.854, 20.698], [2.409, 5.478, 18.951], [1.37, 9.121, 17.23], [2.023, 1.066, 11.454], [4.519, 10.423, 17.124], [1.62, 10.267, 14.283], [4.835, 5.426, 17.286]]}, "structure_after_r2SCAN": {"cell_angstrom": [10.5, 10.5, 30.0], "elements": "Si Si Si Si O Si O O O O O O O O Si O Si O O O O Si Si O Si O Si Si O Si O Si O O Si O O Si Si O Si O O O Si O Si O O O O O O O O Si O O O Si O O O O O O Si O O O Si O O O O Hf Hf Hf O O Hf O Hf O Hf O O Hf O O Hf Hf O O Hf Hf O O Hf Hf O O O O Hf O O Hf O Hf O O Hf O O O O O O O Hf O O O O Hf Hf O O O O O Hf Hf O O O O O O O O Hf Hf Dy O O V O O V V O O O O V O V Dy V O O O O O O O O O", "tags": "10110101010010101001100110010000001010010001110011011111001011010101111012222222211112211112212111111122111221212121221211121121221112221212222211111111111111111111111111", "positions_angstrom": [[5.082, 10.214, 11.886], [0.029, 0.477, 6.348], [5.13, 2.756, 12.26], [1.322, 0.971, 9.969], [0.359, 4.674, 5.708], [8.947, 1.6, 10.362], [9.82, 3.483, 7.731], [8.446, 1.248, 11.879], [0.684, 6.24, 7.918], [6.632, 9.819, 12.213], [0.181, 1.954, 5.696], [3.672, 9.9, 8.0], [10.192, 7.611, 10.119], [10.15, 7.222, 5.72], [4.559, 3.937, 9.635], [7.643, 7.976, 5.797], [10.299, 6.19, 9.287], [6.54, 6.491, 7.596], [8.519, 3.264, 5.428], [4.893, 10.306, 10.277], [1.392, 8.396, 12.118], [5.299, 6.483, 8.607], [2.772, 0.63, 7.398], [4.045, 3.915, 12.667], [8.172, 10.208, 12.542], [7.267, 3.893, 7.65], [9.726, 9.904, 8.869], [3.007, 4.873, 11.861], [4.418, 3.445, 8.099], [9.18, 8.419, 6.224], [9.658, 9.838, 5.548], [4.358, 3.107, 6.529], [4.987, 6.878, 5.517], [2.139, 1.494, 8.626], [10.57, 5.021, 12.008], [1.559, 10.446, 6.556], [4.075, 9.007, 12.373], [0.732, 6.16, 6.288], [6.57, 6.749, 6.007], [5.302, 8.003, 9.16], [3.713, 6.039, 6.18], [9.44, 8.628, 7.843], [3.912, 6.239, 7.784], [6.434, 3.023, 13.113], [4.209, 9.175, 9.34], [3.306, 6.486, 11.905], [8.556, 4.02, 8.605], [9.779, 0.637, 7.792], [4.672, 1.163, 12.542], [10.724, 0.083, 18.92], [2.232, 6.563, 5.787], [10.536, 1.897, 10.306], [5.465, 5.306, 9.684], [9.254, 9.062, 12.116], [8.267, 2.95, 9.806], [10.364, 7.932, 11.73], [7.074, 5.351, 5.357], [8.817, 5.601, 8.928], [9.5, 3.965, 12.493], [9.993, 3.36, 6.119], [0.351, 5.138, 10.386], [5.266, 2.858, 10.62], [3.708, 4.437, 5.832], [0.671, 9.995, 9.625], [3.584, 1.677, 6.44], [1.562, 4.653, 12.545], [7.146, 3.866, 6.025], [3.128, 4.354, 10.307], [2.974, 8.445, 10.099], [8.572, 0.078, 9.793], [2.937, 8.047, 11.673], [5.812, 2.971, 5.795], [1.937, 0.324, 20.793], [1.9, 6.719, 24.388], [8.903, 6.718, 24.381], [5.402, 0.1, 22.911], [7.152, 2.764, 24.011], [8.902, 0.102, 22.912], [7.152, 4.235, 22.618], [10.654, 6.763, 22.426], [10.651, 2.764, 24.018], [8.175, 7.146, 16.075], [5.37, 9.876, 18.896], [10.705, 8.876, 15.444], [2.044, 9.617, 18.972], [7.153, 6.762, 22.425], [10.653, 4.235, 22.627], [5.121, 4.131, 18.634], [5.476, 5.959, 20.574], [5.221, 2.98, 20.477], [8.884, 9.553, 19.095], [8.903, 5.35, 22.908], [8.898, 3.912, 24.438], [3.496, 2.972, 18.643], [1.902, 5.352, 22.914], [9.039, 4.237, 19.03], [7.174, 0.897, 18.7], [8.823, 0.381, 20.729], [1.801, 4.118, 18.786], [3.542, 1.774, 20.317], [1.314, 1.132, 16.392], [10.707, 5.447, 18.847], [3.649, 1.515, 22.428], [3.651, 9.488, 22.627], [10.618, 1.633, 20.287], [9.053, 8.103, 20.584], [3.579, 0.411, 18.809], [1.9, 0.102, 22.914], [7.154, 1.512, 22.428], [7.333, 6.962, 20.37], [3.648, 6.766, 22.43], [1.787, 3.856, 16.729], [5.402, 5.35, 22.91], [8.888, 5.549, 20.779], [5.404, 6.717, 24.384], [6.925, 8.656, 19.346], [10.651, 9.486, 22.622], [5.403, 3.91, 24.436], [5.449, 0.392, 20.703], [7.153, 9.484, 22.621], [7.087, 2.039, 20.422], [7.096, 3.674, 19.124], [1.876, 5.576, 20.797], [1.901, 1.469, 24.389], [10.192, 2.691, 15.189], [10.662, 6.853, 20.259], [3.652, 2.764, 24.014], [10.239, 8.011, 18.368], [8.9, 9.16, 24.439], [1.899, 9.162, 24.439], [1.792, 8.038, 20.184], [10.872, 0.722, 13.387], [3.533, 6.757, 20.263], [3.651, 8.014, 24.015], [5.403, 9.159, 24.438], [1.902, 3.912, 24.441], [10.684, 6.453, 16.335], [8.902, 1.469, 24.388], [4.118, 8.414, 19.314], [5.401, 1.468, 24.383], [3.652, 4.236, 22.625], [10.651, 1.515, 22.432], [7.152, 8.012, 24.011], [10.651, 8.013, 24.012], [9.688, 0.418, 15.724], [8.959, 2.882, 20.596], [8.724, 9.629, 17.13], [7.524, 5.783, 16.964], [8.351, 0.172, 14.055], [7.79, 1.742, 15.954], [9.832, 7.748, 16.606], [1.956, 0.896, 13.178], [2.271, 2.336, 14.11], [8.483, 4.422, 16.888], [10.111, 6.53, 12.494], [10.525, 2.883, 18.629], [2.044, 8.875, 15.397], [2.585, 7.496, 14.87], [1.321, 2.619, 15.652], [8.387, 2.642, 13.692], [6.57, 1.358, 17.031], [5.561, 2.671, 17.178], [7.955, 6.195, 18.598], [1.79, 2.863, 20.461], [3.493, 5.48, 18.746], [2.402, 9.006, 17.081], [2.188, 0.914, 11.359], [5.65, 10.415, 16.912], [2.579, 10.146, 14.258], [5.878, 5.428, 17.098]]}, "notes_on_the_results": {"known_limit": "Where our DFT code holds a lanthanide's 4f shell in the core, it uses pslibrary's PAW files with an added f projector. That projector was set by agreement with VASP, so a repeat in VASP isn't wholly independent. "}, "run_times": ["melt and quench of 2 cells with the learned potential PET-MAD, 64 runs (170 atoms): 2,067 to 5,485 s each on 4 vCPUs (AMD EPYC, Intel Xeon).", "r²SCAN relaxation in our DFT code, 127 runs (170 atoms): 118 to 1,572 s each on 16 vCPUs (AMD EPYC, Intel Xeon).", "HSE06 single point in our DFT code, 4 runs (170 atoms): 917 to 1,765 s each on 16 vCPUs (AMD EPYC, Intel Xeon)."]}